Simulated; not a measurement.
{"formula": "C12H16AgBF4N4O2", "space_group": "P-4", "property": "spin–orbit splittings at the band edges", "method": {"name": "r²SCAN with spin–orbit coupling", "program": "dft", "known_error": "In our tests on 11 semiconductors with no atom heavier than tellurium, r²SCAN's split-off energies were typically 5% under the measured ones (in Carrier and Wei, arXiv:cond-mat/0403409), while its gaps are usually too narrow, and its spin splittings have had only one test against measurement (Sakano et al., arXiv:1205.3005)."}, "notes": ["The bands, and so the gap, were made self-consistent with spin–orbit coupling, with no atom moved.", "Coordinates of k are in the reciprocal axes of the conventional cell.", "The remaining notes are on the crystal's structure and ground state.", "r²SCAN+rVV10 puts Cu's and Ag's filled d levels too high, so such a compound's gap is typically 0.6 to 1.1 eV too narrow, and can close."], "values": {"r²SCAN_gap_without_the_coupling_eV": 5.27, "r²SCAN_gap_with_the_coupling_eV": 5.2, "valence_top_at": "near k = (0.08, 0, 0)", "conduction_bottom_at": "near k = (0.25, 0.42, 0)", "valence_spin_splitting_meV": 7, "valence_spin_splitting_coefficient_α_eV_Å": 0.06, "conduction_spin_splitting_meV": 4}, "structure": {"cell": {"a": 8.59, "c": 5.483}, "sites": [["Ag", "1a", 0, 0, 0], ["B", "1c", 0.5, 0.5, 0], ["C", "4h", 0.0979, 0.4077, 0.2218], ["C", "4h", 0.156, 0.2407, 0.5767], ["C", "4h", 0.2219, 0.3311, 0.3795], ["O", "2g", 0, 0.5, 0.3713], ["N", "4h", 0.1022, 0.1702, 0.7341], ["H", "4h", 0.0283, 0.3199, 0.1266], ["H", "4h", 0.1576, 0.4794, 0.0858], ["H", "4h", 0.2985, 0.4187, 0.4598], ["H", "4h", 0.2938, 0.2546, 0.2664], ["F", "4h", 0.3936, 0.4198, 0.8524]], "relaxed_in": "r²SCAN+rVV10", "starting_structure": "a measured one from the Crystallography Open Database"}, "ground_state": {"method": "r²SCAN+rVV10", "program": "dft", "energy_above_hull_meV_per_atom": 291, "magnetic_order": "none"}, "notes_on_the_results": {"notes": ["Without the coupling, neither edge is a threefold level that lies clear of the other bands, so no split-off energy is given.", "Spins at the valence edge: the band's two branches lie 7.1 meV apart. The edge lies 0.061 Å⁻¹ from Γ, where time reversal makes them meet, and under 1 meV higher than the band there. Near Γ they part by 2αk, with a linear coefficient α of 0.06 eV Å across [0 0 1] and next to nothing along it. The two branches carry next to no spin. What they have is about 1% of a full spin, and its share on one axis, 50%, doesn't count.", "Spins at the conduction edge: the band's two branches lie 3.7 meV apart. The edge lies 0.193 Å⁻¹ from X, where time reversal makes them meet, and 7.6 meV lower than the band there. That is more than the splitting, so the edge has been moved by something else, and no linear coefficient describes it.", "The remaining notes are on the crystal's structure and ground state.", "Its volume ends 12% smaller than in the measured structure from which it began. The calculation leaves out thermal and zero-point expansion."]}, "run_times": {"this_property": ["r²SCAN single point (40 atoms, 24 k-points): 14 s on 4 vCPUs (AMD EPYC).", "r²SCAN single point (40 atoms, 90 k-points): 10 s on 16 vCPUs (AMD EPYC).", "r²SCAN single point with band energies, 2 runs (40 atoms, 24 k-points): 11 s (bands at 28 k-points) and 14 s (bands at 24 k-points) on 16 vCPUs (AMD EPYC).", "r²SCAN+SOC single point with band energies (40 atoms, 24 k-points, with a search for the band edges over many further k-points): 1.7 min on 16 vCPUs (AMD EPYC).", "Together these used 38 vCPU-minutes."]}}